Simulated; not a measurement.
{"formula": "MoCrAs2", "space_group": "Imm2", "property": "magnetic ground state among collinear orders", "method": {"name": "r²SCAN", "program": "dft", "known_error": "On metals of V to Ni other than oxides and halides in our tests, it told rightly whether a magnet has a net moment or is an antiferromagnet in 82 of 96, made strong magnets' net moments 14% too large on average, and gave moments to 13 of 22 that have no magnetic order. Its competing phases and elements may have used any of our builds. Put on one zero, their energies agreed within 0.13 meV per atom in nine of ten, but about one magnetic run in fifty ended in another state."}, "notes": ["The moments are spins alone, and a site's is that within a sphere whose radius is about 0.4 of its atom's shortest bond.", "A label such as As1 counts that element's sites, in the structure's order.", "r²SCAN puts the magnetic metals Cr, Fe and Co too low in energy beside many of their compounds, so one that has been made can seem unstable, most of all where that element is among its competing phases.", "Plain r²SCAN's moments in the antiferromagnetic metals that we tested were about right where the measured ones are large, but 1 to 2 μB too high where those are about 2 μB or less. Plain r²SCAN also gives moments, small or large, to many metals that have no magnetic order."], "caution": "Some of these results are doubtful; see the notes after them.", "structure": {"cell": {"a": 3.329, "b": 3.377, "c": 11.269}, "sites": [["Mo", "2a", 0, 0, 0], ["Cr", "2b", 0, 0.5, 0.2403], ["As", "2a", 0, 0, 0.4092], ["As", "2b", 0, 0.5, 0.6689]], "relaxed_in": "r²SCAN", "starting_structure": "a calculated one from the Alexandria database"}, "values": {"magnetic_order": "antiferromagnetic", "kind_of_order_is_decided_in_this_method": true, "net_moment_μB_per_formula_unit": 0.0, "site_moments_μB": {"Mo": [0.06, -0.06], "Cr": [2.61, -2.61], "As1": [0.05, -0.05], "As2": [0.14, -0.14]}, "list_of_orders": [{"order": "the ground state's order (spins opposed in none of the Cr–Cr pairs at 3.32 Å, none at 3.37 Å and all at 6.12 Å)", "energy_meV_per_magnetic_atom": -50}, {"order": "parallel spins", "energy_meV_per_magnetic_atom": 0}, {"order": "spins opposed in none of the Cr–Cr pairs at 3.32 Å, all at 3.37 Å and half at 6.12 Å", "energy_meV_per_magnetic_atom": 10.6}, {"order": "spins opposed in half of the Cr–Cr pairs at 3.32 Å, all at 3.37 Å and half at 6.12 Å", "energy_meV_per_magnetic_atom": 116}, {"order": "spins opposed in all of the Cr–Cr pairs at 3.32 Å, none at 3.37 Å and half at 6.12 Å", "energy_meV_per_magnetic_atom": 145}]}, "ground_state": {"method": "r²SCAN", "program": "dft", "energy_above_hull_meV_per_atom": 146}, "notes_on_the_results": {"notes": ["By their coarse meshes of k-points, the list's energies can be several meV off.", "Another structure of this formula, one from the Materials Project in space group Pmc2_1, lies 56 meV per atom below the crystal.", "Spins are parallel out to 4.74 Å, and opposed in all of the Cr–Cr pairs at 6.11 Å and in none at 6.66 Å. The spins form alternating (001) layers, 5.6 Å apart.", "This is the lowest state found from seven collinear starts. The list's distances and energies, per Cr, are from rougher runs with fewer k-points, on the structure relaxed from parallel spins. With the two compared states relaxed and with the full k-points, this state lies 49 meV per Cr below parallel spins. The list leaves out further states, from +196 up."]}}